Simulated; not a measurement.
{"formula": "Bi4GeS7", "space_group": "Cm", "property": "lattice thermal conductivity", "of": {"temperature_K": 300}, "method": {"name": "harmonic phonons by finite displacements in r²SCAN+rVV10", "program": "Our DFT code for the forces and phonopy 4.13 for the interpolation, with our own scripts for the force constants and sums", "known_error": "In our tests of r²SCAN, 11 of 136 crystals with a measured structure had an imaginary mode, and in 7 crystals whose lowest mode was at 20i to 73i cm⁻¹, VASP's lay within 9 cm⁻¹ of it."}, "notes": ["Wavevectors q are in the reciprocal axes of the conventional cell.", "The vibrations are calculated without spin–orbit coupling, which can shift them with such heavy atoms.", "The remaining notes are on the crystal's structure and ground state.", "The ground state's two gaps alone don't show whether spin–orbit coupling has inverted the bands.", "Without spin–orbit coupling, the gap in r²SCAN+rVV10 of a compound of Pb, Bi or Po can be far wider than the real one, as it is in PbTe and Bi₂Te₃.", "With spin–orbit coupling a gap in r²SCAN+rVV10 is usually too narrow, unless the bands are inverted, so it needn't be nearer the real one than the gap without."], "caution": "Some of these results are doubtful; see the notes after them.", "structure": {"cell": {"a": 12.954, "b": 3.948, "c": 11.982, "beta": 105.05}, "sites": [["Bi", "2a", 0, 0, 0], ["Bi", "2a", 0.1419, 0, 0.426], ["Bi", "2a", 0.3061, 0, 0.1527], ["Bi", "2a", 0.6611, 0, 0.7484], ["Ge", "2a", 0.8962, 0, 0.5712], ["S", "2a", 0.0243, 0, 0.7722], ["S", "2a", 0.2789, 0, 0.6389], ["S", "2a", 0.3456, 0, 0.9436], ["S", "2a", 0.5272, 0, 0.5316], ["S", "2a", 0.662, 0, 0.0276], ["S", "2a", 0.7525, 0, 0.3532], ["S", "2a", 0.9615, 0, 0.2131]], "relaxed_in": "r²SCAN+rVV10", "starting_structure": "a calculated one from the Alexandria database"}, "values": {"conductivity_W_per_m_K": null}, "ground_state": {"method": "r²SCAN+rVV10", "program": "our DFT code", "energy_above_hull_meV_per_atom": 49, "magnetic_order": "none"}, "notes_on_the_results": {"notes": ["No conductivity was calculated, since the Boltzmann equation needs every phonon to be real.", "There are imaginary modes at 6 of the 6 wavevectors that were calculated. The lowest calculated mode is 49i cm⁻¹ at q = (0, 0, 1/2). It has 50% of its kinetic energy on S and 46% on Ge, and moves the atoms mostly along b. S moves furthest. So the crystal would distort at 0 K, unless zero-point motion prevents it. Heat can make such a structure stable, which harmonic phonons can't show.", "The remaining notes are on the crystal's structure and ground state.", "The crystal's relaxation moved far from the starting structure.", "The crystal's strongest bonds, judged by their lengths, formed layers before its relaxation, and now form a three-dimensional network."]}, "run_times": {"this_property": ["Our DFT code, r²SCAN+rVV10 single point (12 atoms, 96 k-points): 26 s on 4 vCPUs (AMD EPYC).", "Our DFT code, r²SCAN+rVV10 single point, 192 runs: from 12 s (12 atoms, 96 k-points) to 91 s (24 atoms, 48 k-points) on 16 vCPUs (AMD EPYC), summing to 81 min.", "Our DFT code, r²SCAN DFPT permittivity and Born charges with their ground state (12 atoms, 80 k-points, 540-point k-mesh for the density and further k-points of its own for the field's response): 2.3 min on 16 vCPUs (AMD EPYC).", "phonopy, phonon spectrum and thermal properties from given force constants (12 atoms): 4 s on 4 vCPUs (AMD EPYC).", "phonopy, phonon density of states from given force constants (12 atoms): 2 s on 4 vCPUs (AMD EPYC).", "Together these used 22 vCPU-hours."]}}